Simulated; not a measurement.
{"formula": "C16H12FeN6S4", "space_group": "P2_1/c", "property": "band gap", "method": {"name": "HSE06, without phonons or spin–orbit coupling", "program": "dft", "known_error": "In our tests on 44 magnetic insulators of 3d metals, HSE06 missed the measured gap, mostly an edge of absorption, by 0.7 eV on average, and was usually too wide."}, "notes": ["The least direct gap is taken within one spin.", "HSE06 can open a false gap in a magnetic chalcogenide, pnictide or intermetallic compound of V, Cr, Fe, Co or Ni that is really a metal, or make a real gap far too wide: in one of our tests three times the measured one.", "Coordinates of k are in the reciprocal axes of the conventional cell.", "The remaining notes are on the crystal's structure and ground state.", "Without a U, r²SCAN+rVV10 can turn an insulating salt or complex with moments into a metal.", "r²SCAN+rVV10 can give a metal moments that are too large, or that the real one lacks, and can choose the wrong order."], "caution": "The crystal's structure or ground state is in some doubt; see the notes after the results.", "values": {"band_gap_eV": 0.59, "gap_type": "indirect", "valence_top_at": "Γ", "conduction_bottom_at": "zone-boundary point k = (0.5, 0, 0)", "least_direct_gap_eV": 0.77, "least_direct_gap_at": "zone-boundary point k = (0.5, 0, 0)"}, "structure": {"cell": {"a": 5.685, "b": 11.317, "c": 14.687, "beta": 94.76}, "sites": [["Fe", "2a", 0, 0, 0], ["C", "4e", 0.0476, 0.0221, 0.5404], ["C", "4e", 0.0761, 0.6605, 0.6807], ["C", "4e", 0.2571, 0.5219, 0.0909], ["C", "4e", 0.3274, 0.0293, 0.6762], ["C", "4e", 0.396, 0.6153, 0.061], ["C", "4e", 0.41, 0.153, 0.3852], ["C", "4e", 0.4776, 0.6227, 0.4451], ["C", "4e", 0.4795, 0.0127, 0.2719], ["N", "4e", 0.0285, 0.5942, 0.6201], ["N", "4e", 0.2883, 0.5897, 0.4588], ["N", "4e", 0.3516, 0.1015, 0.3037], ["H", "4e", 0.0369, 0.5955, 0.9276], ["H", "4e", 0.2094, 0.1342, 0.2639], ["H", "4e", 0.2271, 0.1018, 0.7015], ["H", "4e", 0.354, 0.6593, -0.0037], ["H", "4e", 0.2965, 0.2237, 0.405], ["H", "4e", 0.421, 0.5204, 0.7049], ["S", "4e", 0.1429, 0.7485, 0.766], ["S", "4e", 0.2599, 0.1689, 0.0752]], "relaxed_in": "r²SCAN+rVV10", "starting_structure": "a measured one from the Crystallography Open Database"}, "ground_state": {"method": "r²SCAN+rVV10", "program": "dft", "energy_above_hull_meV_per_atom": 243, "band_gap_eV": 0.0, "magnetic_order": "ferromagnetic", "kind_of_order_is_decided_in_this_method": false}, "notes_on_the_results": {"notes": ["Both edges belong to the minority spin.", "The structure was relaxed as a metal's, since r²SCAN+rVV10 leaves it no gap.", "The remaining notes are on the crystal's structure and ground state.", "The magnetic order is undecided, since the lowest states are too close to rank with confidence.", "The ground state's Fermi level lies about 0.4 eV above a gap of about 0.8 eV, with 2 electrons between them for every 78 atoms, and about 1.0 eV below a gap of about 0.6 eV, with 8 holes between them for every 78 atoms."]}, "run_times": {"this_property": ["HSE06 single point with band energies, 3 runs (78 atoms, 6 k-points, spin-polarised): from 1.9 min (bands at 5 k-points) to 2.5 min (bands at 7 k-points) on 32 vCPUs (AMD EPYC), summing to 6.4 min.", "PBEsol+U single point, 2 runs (78 atoms, 4 k-points, spin-polarised): 30 to 43 s each on 4 vCPUs (AMD EPYC).", "PBEsol+U search for the lowest filling of the orbitals (78 atoms, 4 k-points, spin-polarised, light settings): 6.0 min on 4 vCPUs (AMD EPYC).", "Together these used 3.9 vCPU-hours."]}}